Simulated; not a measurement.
{"formula": "Co3RuIr12", "space_group": "P4/mmm", "property": "orbital make-up of the electronic states", "method": {"name": "r²SCAN, with Löwdin's projections of the states", "program": "our DFT code", "known_error": "In our tests on 61 crystals, our DFT code and VASP agreed within 0.05 eV on a centre and 1 point on a share nine times in ten, but another choice of orbitals often changes a share by 10 to 60% of itself, and typically moves a centre by 0.1 eV, or by 0.3 for an early metal's d and 0.7 for a metal's p."}, "notes": ["Our DFT code projects the states on free atoms' orbitals, made orthogonal by Löwdin's method, and our own script averages over energy, so counts and shares are approximate.", "A shell's centre is the mean energy of the middle 80% of its filled states, over all its element's atoms, and its marks are the means around their 10% and 90% points. Its count includes its share of the bonds, so a formally empty shell has one too.", "Energies are from the Fermi level, and states are counted down to −12 eV. A shell may have gaps between its marks, so its centre is a mean and needn't be a level. Weight in a distant band can pull a mark far out, and the centre too.", "Densities of states are of both spins, and are converged to about 5%, except beside narrow peaks and in dips. Those at the Fermi level are averaged over about 0.1 eV, so beside a steep edge they take in its tail.", "The rest of the states lies in shells that aren't named, such as most elements' outer s, or in no orbital, as between the atoms. Most metals' empty p shells aren't projected on, so their neighbours' counts and shares take in part of that weight.", "These states are calculated without spin–orbit coupling, which would split Ir 5d.", "The remaining notes are on the crystal's structure and ground state.", "r²SCAN puts the magnetic metals Cr, Fe and Co too low in energy beside many of their compounds, so one that has been made can seem unstable, most of all where that element is among its competing phases.", "r²SCAN can give a metal moments that are too large, or that the real one lacks, and can choose the wrong order."], "values": {"filled_shells": {"Co 3d": {"electrons_per_atom": 7.6, "centre_eV": -2.86, "lower_mark_eV": -5.3, "upper_mark_eV": -0.7}, "Ru 4d": {"electrons_per_atom": 7.2, "centre_eV": -3.56, "lower_mark_eV": -6.7, "upper_mark_eV": -0.8}, "Ir 5d": {"electrons_per_atom": 7.9, "centre_eV": -3.74, "lower_mark_eV": -6.6, "upper_mark_eV": -0.8}}, "states_at_the_fermi_level_per_eV_per_atom": 0.81, "mean_states_per_eV_per_atom_in_ranges_from_the_fermi_level": {"−1.5 to 0 eV": 1.12, "−0.3 to 0 eV": 0.96, "0 to 0.3 eV": 0.87, "0 to 1.5 eV": 1.03}, "shares_at_the_fermi_level_percent": {"Ir 5d": 67, "Co 3d": 20, "Ru 4d": 6, "the rest": 7}, "states_at_the_fermi_level_per_eV_per_atom_of_its_element": {"Co 3d": 0.85, "Ru 4d": 0.81, "Ir 5d": 0.72}}, "structure": {"cell": {"a": 3.794, "c": 15.19}, "sites": [["Co", "1a", 0, 0, 0], ["Co", "2g", 0, 0, 0.2457], ["Ru", "1b", 0, 0, 0.5], ["Ir", "1c", 0.5, 0.5, 0], ["Ir", "1d", 0.5, 0.5, 0.5], ["Ir", "2h", 0.5, 0.5, 0.2494], ["Ir", "4i", 0, 0.5, 0.1245], ["Ir", "4i", 0, 0.5, 0.3744]], "relaxed_in": "r²SCAN", "starting_structure": "a calculated one from the Alexandria database"}, "ground_state": {"method": "r²SCAN", "program": "our DFT code", "energy_above_hull_meV_per_atom": 30, "magnetic_order": "antiferromagnetic"}, "notes_on_the_results": {"notes": ["Within 1.5 eV of the Fermi level the density of states, per eV and atom and averaged over about 0.1 eV, is highest (1.36) at −1.40 eV. Within 1.5 eV of the Fermi level it is lowest (0.76) at the upper end of that range."]}, "run_times": {"this_property": ["Our DFT code, r²SCAN single point with density of states (32 atoms, 135 k-points, 765-point k-mesh for the density of states, spin-polarised): 12 min on 16 vCPUs (Intel Xeon)."]}}